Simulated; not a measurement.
{"formula": "K2Mo2O3(O2)4·4H2O", "space_group": "P-1", "property": "electric field gradients and quadrupole couplings", "method": {"name": "r²SCAN", "program": "dft", "known_error": "In our tests on 74 crystals, 83 quadrupole couplings of various elements lay typically 10% from the measured ones, and within 25% four times in five, though small ones can be far off."}, "notes": ["The gradients are for atoms at rest. Vzz is the tensor's principal value of largest size. A coupling is the size of eQVzz/h, for the isotope's tabulated quadrupole moment Q (Stone, IAEA, INDC(NDS)-0833, 2021). A site's number counts its element's sites in the structure's order.", "Our tests had no ²H. Where water or a CH₃, NH₃ or NH₄ group turns, a measured coupling is an average, and can be far smaller.", "The remaining notes are on the crystal's structure and ground state.", "The gap in r²SCAN is typically 20 to 30% too narrow, by our tests."], "caution": "Some of these results are doubtful; see the notes after them.", "values": {"sites": {"K1": {"Vzz_1e21_V_per_m2": -1.81, "asymmetry": 0.28, "Vzz_axis": "at 19° to its shortest bond (to O)", "isotope": "39K", "quadrupole_coupling_size_MHz": 2.65, "highest_NQR_line_MHz": 1.34}, "K2": {"Vzz_1e21_V_per_m2": 0.96, "asymmetry": 0.32, "Vzz_axis": "at 60° to its shortest bond (to O)", "isotope": "39K", "quadrupole_coupling_size_MHz": 1.4, "highest_NQR_line_MHz": 0.712}, "Mo1": {"Vzz_1e21_V_per_m2": 13.9, "asymmetry": 0.19, "isotope": "95Mo", "quadrupole_coupling_size_MHz": 7.4, "highest_NQR_line_MHz": 2.2}, "Mo2": {"Vzz_1e21_V_per_m2": 17.7, "asymmetry": 0.37, "isotope": "95Mo", "quadrupole_coupling_size_MHz": 9.41, "highest_NQR_line_MHz": 2.75}, "O1": {"Vzz_1e21_V_per_m2": 26.8, "asymmetry": 0.52, "isotope": "17O", "quadrupole_coupling_size_MHz": 16.6, "highest_NQR_line_MHz": 4.75}, "O2": {"Vzz_1e21_V_per_m2": 7.72, "asymmetry": 0.14, "isotope": "17O", "quadrupole_coupling_size_MHz": 4.78, "highest_NQR_line_MHz": 1.43}, "O3": {"Vzz_1e21_V_per_m2": 27.0, "asymmetry": 0.57, "isotope": "17O", "quadrupole_coupling_size_MHz": 16.7, "highest_NQR_line_MHz": 4.76}, "O4": {"Vzz_1e21_V_per_m2": -1.6, "asymmetry": 0.66, "isotope": "17O", "quadrupole_coupling_size_MHz": 0.991, "highest_NQR_line_MHz": 0.278}, "O5": {"Vzz_1e21_V_per_m2": 1.37, "asymmetry": 0.55, "isotope": "17O", "quadrupole_coupling_size_MHz": 0.847, "highest_NQR_line_MHz": 0.241}, "O6": {"Vzz_1e21_V_per_m2": -14.1, "asymmetry": 0.85, "isotope": "17O", "quadrupole_coupling_size_MHz": 8.73, "highest_NQR_line_MHz": 2.37}, "O7": {"Vzz_1e21_V_per_m2": 25.9, "asymmetry": 0.67, "isotope": "17O", "quadrupole_coupling_size_MHz": 16.0, "highest_NQR_line_MHz": 4.48}, "O8": {"Vzz_1e21_V_per_m2": 26.1, "asymmetry": 0.65, "isotope": "17O", "quadrupole_coupling_size_MHz": 16.2, "highest_NQR_line_MHz": 4.54}, "O9": {"Vzz_1e21_V_per_m2": -14.8, "asymmetry": 0.69, "isotope": "17O", "quadrupole_coupling_size_MHz": 9.13, "highest_NQR_line_MHz": 2.54}, "O10": {"Vzz_1e21_V_per_m2": 27.5, "asymmetry": 0.55, "isotope": "17O", "quadrupole_coupling_size_MHz": 17.0, "highest_NQR_line_MHz": 4.85}, "O11": {"Vzz_1e21_V_per_m2": 26.0, "asymmetry": 0.63, "isotope": "17O", "quadrupole_coupling_size_MHz": 16.1, "highest_NQR_line_MHz": 4.53}, "O12": {"Vzz_1e21_V_per_m2": 26.9, "asymmetry": 0.54, "isotope": "17O", "quadrupole_coupling_size_MHz": 16.7, "highest_NQR_line_MHz": 4.76}, "O13": {"Vzz_1e21_V_per_m2": -13.2, "asymmetry": 0.85, "isotope": "17O", "quadrupole_coupling_size_MHz": 8.19, "highest_NQR_line_MHz": 2.22}, "O14": {"Vzz_1e21_V_per_m2": -12.9, "asymmetry": 0.76, "isotope": "17O", "quadrupole_coupling_size_MHz": 7.96, "highest_NQR_line_MHz": 2.19}, "O15": {"Vzz_1e21_V_per_m2": 26.5, "asymmetry": 0.63, "isotope": "17O", "quadrupole_coupling_size_MHz": 16.4, "highest_NQR_line_MHz": 4.62}, "H1": {"Vzz_1e21_V_per_m2": 3.71, "asymmetry": 0.12, "isotope": "2H", "quadrupole_coupling_size_MHz": 0.256, "highest_NQR_line_MHz": 0.2}, "H2": {"Vzz_1e21_V_per_m2": 4.02, "asymmetry": 0.1, "isotope": "2H", "quadrupole_coupling_size_MHz": 0.277, "highest_NQR_line_MHz": 0.215}, "H3": {"Vzz_1e21_V_per_m2": 3.49, "asymmetry": 0.13, "isotope": "2H", "quadrupole_coupling_size_MHz": 0.241, "highest_NQR_line_MHz": 0.188}, "H4": {"Vzz_1e21_V_per_m2": 3.91, "asymmetry": 0.13, "isotope": "2H", "quadrupole_coupling_size_MHz": 0.27, "highest_NQR_line_MHz": 0.212}, "H5": {"Vzz_1e21_V_per_m2": 4.0, "asymmetry": 0.1, "isotope": "2H", "quadrupole_coupling_size_MHz": 0.276, "highest_NQR_line_MHz": 0.214}, "H6": {"Vzz_1e21_V_per_m2": 3.21, "asymmetry": 0.12, "isotope": "2H", "quadrupole_coupling_size_MHz": 0.222, "highest_NQR_line_MHz": 0.173}, "H7": {"Vzz_1e21_V_per_m2": 2.96, "asymmetry": 0.13, "isotope": "2H", "quadrupole_coupling_size_MHz": 0.205, "highest_NQR_line_MHz": 0.16}, "H8": {"Vzz_1e21_V_per_m2": 3.65, "asymmetry": 0.11, "isotope": "2H", "quadrupole_coupling_size_MHz": 0.252, "highest_NQR_line_MHz": 0.196}}}, "structure": {"cell": {"a": 6.277, "b": 9.724, "c": 11.197, "alpha": 77.85, "beta": 80.02, "gamma": 73.05}, "sites": [["K", "2i", 0.2182, 0.1185, 0.3657], ["K", "2i", 0.2508, 0.2365, 0.0059], ["Mo", "2i", 0.1496, 0.0286, 0.7714], ["Mo", "2i", 0.1931, 0.6056, 0.2104], ["O", "2i", 0.0116, 0.4926, 0.8293], ["O", "2i", 0.0335, 0.2165, 0.8239], ["O", "2i", 0.0545, 0.1206, 0.6104], ["O", "2i", 0.0619, 0.0498, 0.1654], ["O", "2i", 0.1558, 0.5726, 0.367], ["O", "2i", 0.1617, 0.6499, 0.6064], ["O", "2i", 0.2044, 0.9743, 0.6095], ["O", "2i", 0.217, 0.4145, 0.173], ["O", "2i", 0.2383, 0.6481, 0.9832], ["O", "2i", 0.3433, 0.9779, 0.902], ["O", "2i", 0.4086, 0.8664, 0.824], ["O", "2i", 0.4153, 0.7194, 0.171], ["O", "2i", 0.4322, 0.2881, 0.4503], ["O", "2i", 0.4533, 0.1317, 0.6769], ["O", "2i", 0.4804, 0.4369, 0.8204], ["H", "2i", 0.1462, 0.5745, 0.6775], ["H", "2i", 0.1425, 0.6156, 0.5347], ["H", "2i", 0.2984, 0.7264, 0.932], ["H", "2i", 0.3045, 0.5638, 0.9427], ["H", "2i", 0.3278, 0.3839, 0.4366], ["H", "2i", 0.4189, 0.6936, 0.5753], ["H", "2i", 0.4319, 0.1953, 0.5959], ["H", "2i", 0.4961, 0.1875, 0.7273]], "relaxed_in": "r²SCAN", "starting_structure": "a calculated one from the Materials Project"}, "ground_state": {"method": "r²SCAN", "program": "dft", "energy_above_hull_meV_per_atom": 109, "magnetic_order": "none"}, "notes_on_the_results": {"notes": ["Where the asymmetry is near 1, Vzz's sign and axis say little."]}, "run_times": {"this_property": ["r²SCAN single point with electric field gradients (54 atoms, 72 k-points): 30 s on 16 vCPUs (AMD EPYC)."]}}